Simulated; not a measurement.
{"material": "amorphous Si₅₅H₄₅ at 2.042 g/cm³", "family": "covalent amorphous films", "design": {"base": "Si", "second": "H", "second_percent": 45, "third": null, "third_percent": 0, "fourth": null, "fourth_percent": 0, "packing": 99}, "nominal_atomic_percent": {"H": 45.0, "Si": 55.0}, "method": "One cell of this glass, which learned potentials quenched from the melt and DFT then relaxed. One cell's values scatter about the glass's. Springs hindered gas molecules from forming while it was hot, and where there is Si they also hinder any O from bonding to C or H. The density is an input. So fast a quench leaves far more dangling bonds than a real film has, and the composition may really crystallise or unmix. VASP then calculated the cells in r²SCAN+rVV10 at one k-point, without spin. A cell counts as relaxed if no force is over 0.15 eV/Å. A learned potential proposes how the ions follow a strain or a field, and directions in which it slides are pinned. That can leave one cell's modulus a fifth too high. The moduli are Voigt's averages, an upper bound. Neighbours are counted within 0.4 Å of the sum of their covalent radii but not across four-membered rings, and their means are over the atoms other than hydrogen. The mean bond length averages each kind of bond's median, and leaves out bonds to hydrogen. The formation energy is from the elements' crystals and molecules, whose runs had their own cutoff and k-meshes, with no correction. The electrons' responses are plain r²SCAN's. The spectrum is of independent electrons on a finer mesh, with the empty bands raised by HSE06's shift. The index is at 633 nm, from ε∞ in a finite field, with that spectrum's dispersion. A defect's absorption can pull a cell's index below √ε∞.", "check_against_measurements": {"summary": "Against measurements on deposited films, at their measured densities, this method's mean error, and its root-mean-square error in a change, were: Young's modulus 15% high and 31% (9 cases, and 4 with no value); index 31% high and 76% (10 cases, and 7 with no value); dielectric constant κ 4% low and 23% (13 cases, and 1 with no value). Over amorphous materials of all sorts, they were 1% high and 2% for 50 bond lengths, and 1% high and 13% for 53 coordination numbers. The index did no better than predicting no change. No formation energy or thermal conductivity was compared.", "properties": {"Young's modulus": {"bar": "missed, with an error in a change of 31%, against a bar of 22% and 143% for predicting no change", "least_change_taken_as_resolved": "37%"}, "dielectric constant κ": {"bar": "missed, with an error in a change of 23%, against a bar of 15% and 40% for predicting no change", "least_change_taken_as_resolved": "27%"}, "mean bond length": {"bar": "missed, with an error in a change of 2.7% among films, against a bar of 2% and 22% for predicting no change", "least_change_taken_as_resolved": "4%"}, "mean coordination number": {"bar": "missed, with an error in a change of 13% (15% among films), against a bar of 10% and 69% for predicting no change", "least_change_taken_as_resolved": "17%"}}, "failed": {"refractive index": "an error in a change of 76%, against a bar of 3.5% and 18% for predicting no change"}}, "atoms_in_the_cell": {"H": 66, "Si": 80}, "density_g_per_cm3": 2.042, "youngs_modulus_gpa": 72.775, "mean_coordination": 4.012, "mean_bond_length_angstrom": 2.317, "formation_energy_ev_per_atom": 0.22, "pressure_gpa": 5.496, "bulk_modulus_gpa": 56.944, "shear_modulus_gpa": 28.273, "failures": [], "structure_from_the_learned_potential": {"cubic_cell_side_angstrom": 12.345, "positions_angstrom": {"H": [[12.196, 2.883, 8.156], [3.734, 1.042, 9.003], [5.346, 6.172, 6.885], [1.08, 7.896, 9.785], [2.285, 12.149, 3.239], [9.019, 5.65, 4.901], [9.793, 3.904, 10.873], [8.971, 5.339, 9.601], [6.576, 5.337, 3.126], [3.8, 3.71, 12.196], [8.988, 8.38, 3.484], [4.645, 9.459, 10.285], [9.667, 11.678, 8.691], [8.167, 6.504, 2.994], [6.963, 1.706, 7.819], [6.823, 3.837, 8.913], [10.854, 1.409, 8.846], [1.407, 6.503, 8.251], [5.696, 3.173, 3.282], [6.403, 5.509, 10.272], [5.455, 0.242, 7.646], [8.142, 9.084, 10.462], [1.67, 11.954, 9.951], [5.946, 8.578, 0.269], [2.459, 11.329, 0.669], [2.146, 10.008, 10.16], [6.536, 11.215, 2.133], [9.955, 9.701, 9.894], [8.504, 1.156, 5.302], [1.536, 1.862, 3.52], [5.928, 6.261, 0.772], [7.211, 10.452, 4.078], [8.907, 0.314, 7.427], [4.788, 1.644, 1.866], [7.368, 8.978, 2.087], [6.14, 7.876, 10.343], [12.063, 5.093, 7.381], [11.751, 2.0, 4.714], [0.643, 0.835, 8.581], [8.588, 1.943, 9.523], [9.695, 9.447, 0.71], [0.31, 11.218, 12.297], [10.972, 7.888, 10.482], [11.669, 6.847, 8.641], [3.437, 9.829, 4.402], [3.8, 11.011, 2.272], [2.729, 1.258, 1.366], [11.757, 11.742, 9.829], [2.589, 6.374, 11.344], [6.657, 0.921, 3.486], [2.471, 8.762, 11.828], [12.263, 9.624, 10.927], [3.286, 9.504, 8.67], [6.863, 2.738, 5.237], [6.628, 12.286, 5.688], [7.435, 2.85, 3.196], [5.635, 10.164, 5.897], [8.053, 10.988, 6.496], [5.049, 2.544, 8.245], [5.098, 11.543, 4.027], [6.358, 8.287, 3.957], [8.167, 11.082, 10.602], [7.47, 10.284, 0.219], [9.072, 10.216, 4.65], [12.338, 11.66, 7.809], [10.311, 11.512, 12.265]], "Si": [[7.237, 11.345, 9.473], [9.885, 4.164, 1.672], [6.848, 7.568, 5.289], [11.336, 4.098, 8.199], [10.001, 0.516, 11.705], [9.721, 0.896, 2.636], [10.971, 7.726, 5.765], [8.691, 6.599, 12.161], [9.885, 11.092, 3.509], [10.447, 7.292, 7.94], [9.387, 3.459, 7.178], [1.045, 1.092, 7.189], [3.94, 1.49, 5.327], [12.094, 1.469, 12.032], [0.225, 6.79, 0.671], [5.854, 5.662, 4.38], [7.447, 4.49, 7.731], [1.238, 4.706, 1.052], [7.606, 7.715, 10.42], [3.728, 7.22, 10.816], [1.44, 4.133, 5.595], [11.586, 0.96, 5.775], [0.862, 11.906, 2.907], [8.293, 1.033, 0.803], [11.965, 1.308, 1.997], [7.273, 1.314, 9.206], [5.214, 3.07, 1.885], [0.419, 10.426, 1.199], [10.656, 9.681, 1.828], [2.574, 6.736, 7.367], [3.685, 6.134, 3.587], [8.893, 2.928, 3.343], [2.951, 0.316, 0.246], [3.635, 8.754, 7.453], [5.795, 0.401, 4.564], [6.895, 11.564, 0.681], [2.766, 12.113, 6.434], [6.206, 3.922, 5.865], [3.222, 4.249, 2.294], [4.943, 5.474, 9.953], [12.245, 6.605, 4.275], [4.18, 12.157, 8.286], [1.698, 8.531, 0.765], [2.031, 6.332, 5.17], [6.5, 9.671, 3.059], [12.032, 3.593, 2.329], [5.784, 1.922, 10.866], [11.258, 7.518, 2.417], [5.055, 12.283, 11.834], [2.55, 2.809, 4.034], [4.131, 3.501, 10.761], [9.592, 4.275, 5.064], [4.355, 3.076, 7.052], [2.493, 9.904, 5.796], [8.672, 4.3, 12.069], [5.897, 9.014, 6.822], [5.042, 10.878, 10.027], [6.955, 2.869, 0.262], [0.871, 9.355, 9.831], [8.436, 6.379, 8.667], [1.626, 0.834, 10.783], [9.291, 6.374, 2.056], [11.795, 4.369, 4.467], [2.095, 2.951, 9.897], [10.909, 6.718, 11.378], [3.517, 7.852, 2.055], [8.965, 8.517, 4.953], [11.197, 4.658, 10.409], [0.541, 3.601, 11.491], [9.41, 1.29, 6.466], [0.207, 9.472, 5.798], [4.226, 9.784, 2.965], [2.037, 3.132, 7.573], [4.376, 5.394, 7.724], [10.521, 0.162, 9.563], [11.847, 11.325, 4.654], [7.868, 10.074, 7.651], [5.039, 7.4, 0.372], [12.176, 10.2, 7.924], [10.023, 9.492, 8.425]]}}, "structure_relaxed_by_dft": {"cubic_cell_side_angstrom": 12.345, "positions_angstrom": {"H": [[12.096, 2.779, 8.383], [3.743, 0.99, 8.94], [5.43, 6.201, 7.355], [1.082, 7.963, 9.757], [2.304, 12.072, 3.286], [9.038, 5.652, 4.953], [9.768, 3.849, 10.994], [8.865, 5.234, 9.742], [6.61, 5.358, 3.161], [3.722, 3.158, 12.261], [9.108, 8.92, 3.998], [4.612, 9.425, 10.25], [9.593, 11.643, 8.777], [8.189, 6.672, 3.164], [6.941, 1.684, 7.68], [6.775, 3.85, 8.879], [10.841, 1.345, 8.78], [1.381, 6.567, 8.259], [5.763, 3.26, 3.128], [6.382, 5.376, 10.523], [5.446, 0.121, 7.512], [7.957, 9.11, 10.339], [1.634, 11.944, 9.913], [5.888, 8.609, 0.217], [2.564, 11.251, 0.612], [2.252, 10.043, 10.166], [6.826, 11.228, 2.132], [9.898, 9.737, 10.071], [8.432, 1.158, 5.332], [1.59, 1.941, 3.388], [5.881, 6.366, 0.957], [7.19, 10.192, 4.107], [8.971, 0.362, 7.492], [4.791, 1.781, 1.635], [7.73, 8.906, 2.055], [6.04, 7.736, 10.349], [12.096, 4.997, 7.554], [11.774, 1.97, 4.674], [0.606, 0.814, 8.571], [8.574, 1.846, 9.415], [9.745, 9.393, 0.64], [0.34, 11.297, 12.304], [11.058, 7.94, 10.632], [11.662, 6.717, 8.879], [2.924, 9.611, 4.317], [4.596, 10.569, 1.233], [2.822, 1.176, 1.326], [11.721, 11.729, 9.904], [2.502, 6.37, 11.396], [6.422, 0.92, 3.22], [2.423, 8.876, 11.926], [0.01, 9.714, 10.973], [3.225, 9.557, 8.565], [6.714, 2.718, 5.192], [6.496, 11.931, 5.209], [7.431, 2.848, 3.197], [5.675, 10.19, 5.882], [8.241, 11.214, 6.505], [5.056, 2.471, 8.232], [4.694, 11.403, 3.551], [6.424, 7.997, 3.755], [8.109, 11.137, 10.526], [7.708, 10.342, 0.141], [8.653, 11.101, 4.276], [12.128, 11.691, 7.811], [10.369, 11.628, 12.316]], "Si": [[7.256, 11.224, 9.299], [9.875, 4.285, 1.774], [6.793, 7.516, 5.287], [11.284, 4.018, 8.316], [10.06, 0.616, 11.698], [9.827, 1.04, 2.549], [10.943, 7.648, 5.971], [8.66, 6.725, 12.243], [9.833, 11.262, 3.409], [10.484, 7.253, 8.161], [9.365, 3.461, 7.205], [1.034, 1.028, 7.175], [3.947, 1.4, 5.322], [12.184, 1.515, 12.028], [0.208, 6.856, 0.824], [5.798, 5.659, 4.373], [7.41, 4.508, 7.702], [1.289, 4.786, 1.052], [7.517, 7.706, 10.421], [3.654, 7.222, 10.874], [1.475, 4.1, 5.557], [11.56, 0.957, 5.754], [0.861, 11.919, 2.952], [8.343, 1.135, 0.756], [12.071, 1.385, 1.984], [7.277, 1.198, 9.039], [5.23, 3.199, 1.74], [0.37, 10.504, 1.216], [10.604, 9.75, 1.815], [2.636, 6.708, 7.475], [3.659, 6.219, 3.62], [8.886, 2.961, 3.383], [3.059, 0.243, 0.191], [3.575, 8.778, 7.367], [5.59, 0.292, 4.275], [7.064, 11.566, 0.675], [2.729, 12.019, 6.394], [6.106, 3.918, 5.855], [3.254, 4.344, 2.288], [4.901, 5.384, 10.321], [12.235, 6.645, 4.418], [4.185, 12.1, 8.228], [1.661, 8.622, 0.848], [2.06, 6.312, 5.263], [6.689, 9.376, 2.998], [12.058, 3.673, 2.3], [5.842, 1.844, 10.733], [11.239, 7.634, 2.58], [5.193, 12.226, 11.795], [2.638, 2.802, 3.996], [4.106, 3.324, 10.82], [9.629, 4.288, 5.1], [4.354, 3.104, 7.101], [2.372, 9.812, 5.69], [8.706, 4.419, 12.142], [5.86, 9.003, 6.79], [5.069, 10.822, 9.967], [6.975, 2.912, 0.117], [0.944, 9.431, 9.859], [8.437, 6.31, 8.777], [1.669, 0.812, 10.762], [9.268, 6.496, 2.173], [11.816, 4.392, 4.456], [2.084, 2.94, 9.842], [10.892, 6.782, 11.531], [3.48, 7.983, 2.145], [8.877, 8.536, 5.426], [11.16, 4.708, 10.523], [0.597, 3.667, 11.489], [9.388, 1.307, 6.461], [0.081, 9.481, 5.885], [4.532, 9.942, 2.579], [2.068, 3.059, 7.506], [4.399, 5.344, 8.05], [10.496, 0.148, 9.569], [11.763, 11.303, 4.647], [8.073, 10.004, 7.365], [4.964, 7.448, 0.446], [12.119, 10.227, 8.007], [10.038, 9.471, 8.612]]}}, "run_times": ["melt and quenches on learned NEPs in LAMMPS, and an anneal on PET-MAD-S 1.6, 6 runs (146 to 147 atoms): 3,704 to 7,616 s each on 4 vCPUs (AMD EPYC, Intel Xeon).", "r²SCAN+rVV10 relaxation in VASP, 6 runs (146 to 147 atoms): 294 to 981 s each on 16 vCPUs (AMD EPYC, Intel Xeon).", "r²SCAN response to a field in VASP, 3 runs (146 to 147 atoms): 892 to 1,411 s each on 16 vCPUs (AMD EPYC).", "r²SCAN+rVV10 force constants in VASP, 3 runs (146 to 147 atoms): 467 to 565 s each on 16 vCPUs (AMD EPYC, Intel Xeon).", "r²SCAN+rVV10 elastic constants in VASP, 6 runs (146 to 147 atoms): 502 to 735 s each on 16 vCPUs (AMD EPYC, Intel Xeon).", "HSE06 levels in VASP, 4 runs (146 to 147 atoms): 49 to 101 s each on 16 vCPUs (AMD EPYC, Intel Xeon).", "r²SCAN optical spectrum in VASP, 4 runs (146 to 147 atoms): 211 to 523 s each on 16 vCPUs (AMD EPYC, Intel Xeon).", "r²SCAN response to a field in VASP, with no result: 54 s on 16 vCPUs (AMD EPYC)."]}